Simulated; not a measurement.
{"formula": "SrMgAg4In2", "space_group": "R-3m", "property": "electric field gradients and quadrupole couplings", "method": {"name": "r²SCAN", "program": "dft", "known_error": "In our tests on 74 crystals, 83 quadrupole couplings of various elements lay typically 10% from the measured ones, and within 25% four times in five, though small ones can be far off."}, "notes": ["The gradients are for atoms at rest. Vzz is the tensor's principal value of largest size. A coupling is the size of eQVzz/h, for the isotope's tabulated quadrupole moment Q (Stone, IAEA, INDC(NDS)-0833, 2021). A site's number counts its element's sites in the structure's order.", "Spin–orbit coupling is left out, which can move the gradients at and beside In. In our tests it moved some heavy elements' by next to nothing, and Bi's in Bi₂Se₃ by over half."], "caution": "Some of these results are doubtful; see the notes after them.", "values": {"sites": {"Sr": {"Vzz_1e21_V_per_m2": -0.61, "asymmetry": 0.0, "isotope": "87Sr", "quadrupole_coupling_size_MHz": 4.51, "highest_NQR_line_MHz": 0.752}, "Mg": {"Vzz_1e21_V_per_m2": 0.25, "asymmetry": 0.0, "isotope": "25Mg", "quadrupole_coupling_size_MHz": 1.23, "highest_NQR_line_MHz": 0.368}, "Ag1": {"Vzz_1e21_V_per_m2": -0.25, "asymmetry": 0.0}, "Ag2": {"Vzz_1e21_V_per_m2": 8.68, "asymmetry": 0.0}, "In": {"Vzz_1e21_V_per_m2": 4.38, "asymmetry": 0.0, "Vzz_axis": "along c (towards a neighbouring Ag)", "isotope": "115In", "quadrupole_coupling_size_MHz": 81.8, "highest_NQR_line_MHz": 13.6}}}, "structure": {"cell": {"a": 4.73, "c": 27.615}, "sites": [["Sr", "3a", 0, 0, 0], ["Mg", "3b", 0, 0, 0.5], ["Ag", "6c", 0, 0, 0.1348], ["Ag", "6c", 0, 0, 0.4024], ["In", "6c", 0, 0, 0.2433]], "relaxed_in": "r²SCAN", "starting_structure": "a calculated one from the Alexandria database"}, "ground_state": {"method": "r²SCAN", "program": "dft", "energy_above_hull_meV_per_atom": 83, "magnetic_order": "none"}, "notes_on_the_results": {"notes": ["By Löwdin's projections, In's p orbital along the axis of Vzz holds 0.97 electrons, and the two across it 0.95 each on average. These counts move charge from anions to cations, so they compare only between sites with like neighbours, and to about 0.03 electron. In our tests an imbalance of under 0.2 electron followed the gradient poorly.", "At Sr, Mg, Ag1 and Ag2, a coarser mesh of k-points may change the gradient by up to a quarter, or by 0.04 × 10²¹ V/m² where it is small."]}, "run_times": {"this_property": ["r²SCAN single point with electric field gradients, 2 runs (8 atoms): 14 s (2,700 k-points) and 22 s (1,323 k-points) on 16 vCPUs.", "r²SCAN single point (8 atoms, 578 k-points): 20 s on 4 vCPUs (AMD EPYC).", "Together these used 11 vCPU-minutes."]}}